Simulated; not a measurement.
{"material": "Hf₂Au on Si(111)", "family": "metallic compounds on silicon and germanium", "design": {"semiconductor": "Si", "face": "(111)", "contact": "Hf2Au"}, "name": "Hf₂Au on Si(111)", "semiconductor": "Si", "semiconductor_face": "(111)", "contact": "Hf2Au", "contact_structure": "relaxed from COD 1510176", "contact_space_group": "I4/mmm", "spin": "none, so any magnetic order is left out", "terminating_element": null, "segregated_element": null, "method": "Periodic cells of alternating semiconductor and contact, each with two interfaces and its own orientation of the contact, which takes the strain. The learned potential PET-MAD chose each cell's endings and arrangement. Our DFT code then relaxed all but the semiconductor's middle in r²SCAN (PAW, 480 eV). A barrier joins r²SCAN's Fermi level to the bulk's HSE06 band edges through the electrostatic potential in that middle, with spin–orbit coupling in the valence edge. It and the interface energy are means of the cell's two interfaces. The interface energy is against the bulk semiconductor and the strained contact, whose strain energy is the learned potential's, at the chemical potentials given, which are in the middle of any range that is left free, and against the pure element for any added atoms. That with no reservoir has each cell at the potentials that favour it least, of those that the two crystals allow. A relaxation has settled once its forces are under 0.12 eV/Å and the next step promises under 0.03 eV, or once they are under 0.35 eV/Å and two steps have gained under 0.03 eV.", "check_against_measurements": {"summary": "This method failed its comparison with measurements on such contacts. Against published barriers of 12 compound contacts on Si and Ge, half of them sputtered nitrides and most with one reading, it was 0.30 eV off (root mean square). The difference between two contacts was 0.36 eV off, which is worse than the 0.26 eV of predicting none, and had the right sign in only 7 of 18 pairs that differ by 0.2 eV or more. Three of the nitrides, including the worst miss, had an amorphous layer at the interface, which the calculation lacks, but it fails without them too. SiGe and interface energies are unchecked. So these values are this method's, and aren't known to be a real contact's.", "properties": {}}, "notes": ["every interface is clean and at 0 K; the search lets the outer 3 to 4 Å of each crystal mix, which for a reactive metal can take up most or all of the contact, as that may be only 11 Å thick", "the search is short and can miss the lowest arrangement, and the barriers have no image lowering or band bending", "the k-mesh is shifted to leave out the zone's centre, so states at a band's very edge aren't sampled; a negative barrier means that the Fermi level lies in the band, and its size is rough", "VASP supplied the band edges' small steps from the k-mesh to the true extrema, and the spin–orbit shift"], "caution": "Some of these results are doubtful; see the notes after them.", "electron_barrier_eV": 0.28, "hole_barrier_eV": 0.84, "hse06_band_gap_eV": 1.12, "interface_energy_J_per_m2": -0.33, "interface_energy_with_no_reservoir_J_per_m2": 0.13, "values_are": "means over the cells", "cells_without_a_result": 0, "barrier_standard_error_eV": 0.14, "barrier_standard_error_is": "from the 0.14 eV by which such a contact's cells usually scatter", "chemical_potentials_against_the_elements_eV": {"Si": 0.0, "Hf": -0.35, "Au": -0.69}, "cells": [{"contact_face": "(001)", "contact_strains_percent": [4.2, 3.2], "area_angstrom2": 89.7, "formula": "Au16Hf47Si113", "electron_barrier_eV": 0.28, "hole_barrier_eV": 0.84, "interface_energy_J_per_m2": -0.33, "rough_electron_barriers_at_the_semiconductors_upper_and_lower_faces_from_the_field_in_its_middle_eV": [0.37, 0.19], "depth_of_the_deepest_atom_whose_bonding_differs_from_the_bulks_angstrom": 4.0, "k_mesh": [4, 2, 1], "largest_force_eV_per_angstrom": 0.091, "relaxation_settled": true, "thickest_mixed_layer_angstrom": 2.5, "contact_atoms": 63, "contact_atoms_over_3.6_angstrom_from_the_semiconductors": 24, "structure_from_the_learned_potential": {"lattice_angstrom": [[0.0, 6.662, 0.0], [-13.463, -3.331, 0.0], [0.74, -2.873, 38.577]], "species": ["Hf", "Hf", "Hf", "Hf", "Hf", "Hf", "Hf", "Hf", "Si", "Si", "Si", "Si", "Si", "Si", "Si", "Si", "Hf", "Hf", "Hf", "Hf", "Hf", "Hf", "Hf", "Hf", "Si", "Si", "Si", "Si", "Si", "Si", "Si", "Si", "Si", "Si", "Si", "Si", "Si", "Si", "Si", "Si", "Si", "Si", "Si", "Si", "Si", "Si", "Si", "Si", "Si", "Si", "Si", "Si", "Si", "Si", "Si", "Si", "Si", "Si", "Si", "Si", "Si", "Si", "Si", "Si", "Si", "Si", "Si", "Si", "Si", "Si", "Si", "Si", "Si", "Si", "Si", "Si", "Si", "Si", "Si", "Si", "Si", "Si", "Si", "Si", "Si", "Si", "Si", "Si", "Si", "Si", "Si", "Si", "Si", "Si", "Si", "Si", "Si", "Si", "Si", "Si", "Si", "Si", "Si", "Si", "Si", "Si", "Si", "Si", "Si", "Si", "Si", "Si", "Si", "Si", "Si", "Si", "Si", "Si", "Si", "Si", "Si", "Si", "Hf", "Hf", "Si", "Si", "Hf", "Si", "Hf", "Hf", "Si", "Hf", "Hf", "Si", "Si", "Si", "Hf", "Hf", "Hf", "Hf", "Hf", "Hf", "Hf", "Hf", "Au", "Au", "Au", "Au", "Au", "Au", "Au", "Au", "Hf", "Hf", "Hf", "Hf", "Hf", "Hf", "Hf", "Hf", "Hf", "Hf", "Hf", "Hf", "Hf", "Hf", "Hf", "Hf", "Au", "Au", "Au", "Au", "Au", "Au", "Au", "Au"], "cartesian_positions_angstrom": [[-2.523, 1.03, -16.629], [-5.899, 4.057, -16.594], [-9.539, 1.741, -16.501], [-8.776, -1.823, -16.509], [-6.708, 0.753, -16.382], [-2.945, 4.277, -16.16], [-13.069, 0.525, -16.034], [-12.106, -2.826, -15.995], [-10.694, -0.569, -15.394], [-4.669, -0.449, -15.328], [-1.068, 5.869, -15.22], [-4.507, 2.08, -15.173], [-0.66, 1.689, -14.717], [-7.547, 2.8, -14.754], [-11.223, 1.752, -14.45], [-7.108, -1.341, -14.467], [-8.823, 0.519, -13.742], [-9.82, 3.929, -13.709], [-2.837, 0.3, -13.558], [-4.806, 4.165, -13.52], [-1.727, 3.649, -13.305], [-12.063, -0.431, -13.153], [-5.854, 0.788, -13.111], [-13.197, 3.086, -13.027], [-7.832, 2.175, -11.625], [-3.699, 2.266, -11.667], [-9.736, -1.114, -11.486], [-11.452, 2.065, -11.376], [-1.864, 5.566, -11.354], [-5.804, -1.173, -11.309], [-0.133, 2.076, -11.222], [-5.793, 3.179, -10.847], [-7.787, -0.018, -10.693], [-3.863, 0.01, -10.691], [-9.608, 3.32, -10.629], [-1.963, 3.341, -10.485], [-11.599, -0.111, -10.45], [-13.399, 3.203, -10.371], [-5.758, 3.307, -8.395], [-7.69, 0.01, -8.305], [-3.838, 0.052, -8.304], [-9.574, 3.342, -8.263], [-1.949, 3.355, -8.169], [-11.526, -0.006, -8.146], [-13.436, 3.323, -8.091], [-7.648, 4.449, -7.51], [-5.769, 1.123, -7.499], [-3.889, 4.478, -7.502], [-9.583, 1.123, -7.465], [-1.933, 1.12, -7.446], [-11.487, -2.231, -7.431], [-0.002, 4.421, -7.418], [-7.693, 4.442, -5.104], [-3.846, 4.442, -5.104], [-5.77, 1.11, -5.104], [0.0, 4.442, -5.104], [-1.923, 1.11, -5.104], [-9.616, 1.11, -5.104], [-11.539, -2.221, -5.104], [-5.77, -1.11, -4.318], [-1.923, 5.552, -4.318], [-3.846, 2.221, -4.318], [-11.539, 2.221, -4.318], [0.0, 2.221, -4.318], [-7.693, 2.221, -4.318], [-9.616, -1.11, -4.318], [-5.77, -1.11, -1.963], [-1.923, 5.552, -1.963], [-3.846, 2.221, -1.963], [-11.539, 2.221, -1.963], [0.0, 2.221, -1.963], [-7.693, 2.221, -1.963], [-9.616, -1.11, -1.963], [-3.846, 0.0, -1.178], [0.0, 6.662, -1.178], [-1.923, 3.331, -1.178], [-9.616, 3.331, -1.178], [-11.539, 0.0, -1.178], [-5.77, 3.331, -1.178], [-7.693, 0.0, -1.178], [-3.846, 0.0, 1.178], [0.0, 6.662, 1.178], [-1.923, 3.331, 1.178], [-9.616, 3.331, 1.178], [-11.539, 0.0, 1.178], [-5.77, 3.331, 1.178], [-7.693, 0.0, 1.178], [-1.923, 1.11, 1.963], [-11.539, -2.221, 1.963], [0.0, 4.442, 1.963], [-7.693, 4.442, 1.963], [-9.616, 1.11, 1.963], [-3.846, 4.442, 1.963], [-5.77, 1.11, 1.963], [-1.923, 1.11, 4.318], [-11.539, -2.221, 4.318], [0.0, 4.442, 4.318], [-7.693, 4.442, 4.318], [-9.616, 1.11, 4.318], [-3.846, 4.442, 4.318], [-5.77, 1.11, 4.318], [0.0, 2.221, 5.104], [-9.616, -1.11, 5.104], [-11.539, 2.221, 5.104], [-5.77, -1.11, 5.104], [-7.693, 2.221, 5.104], [-1.923, 5.552, 5.104], [-3.846, 2.221, 5.104], [-3.851, 2.349, 7.41], [-0.016, 2.345, 7.44], [-1.961, 5.596, 7.402], [-11.542, 2.201, 7.426], [-9.67, -1.061, 7.499], [-5.823, -1.037, 7.501], [-7.688, 2.21, 7.552], [-0.018, 0.047, 8.029], [-3.832, 0.111, 8.163], [-9.645, 3.35, 8.266], [-5.776, 3.397, 8.378], [-11.565, 0.053, 8.458], [-1.949, 3.487, 8.427], [-7.76, -0.022, 8.456], [-3.813, 2.203, 10.082], [-0.236, 2.039, 10.149], [-13.321, 2.747, 10.244], [-10.815, 3.131, 10.366], [-4.809, -1.198, 10.322], [-2.232, 0.121, 10.611], [-8.923, -1.676, 10.634], [-8.578, 1.488, 10.787], [-6.524, 3.457, 11.045], [-11.703, 0.847, 11.167], [-1.823, 4.339, 11.238], [-5.814, 1.076, 11.478], [-11.581, -1.686, 11.921], [-2.065, 1.899, 12.208], [-4.369, 3.357, 12.829], [-6.822, -1.111, 12.836], [-0.171, 6.516, 12.855], [-3.756, -0.072, 12.915], [-10.075, 3.044, 12.975], [-9.728, -0.147, 13.225], [-7.199, 2.288, 13.449], [-13.415, -0.224, 13.348], [-8.705, -2.094, 15.096], [-11.731, -2.015, 14.762], [-1.948, 1.452, 14.744], [-5.086, 1.356, 15.056], [-8.922, 1.52, 15.394], [-11.858, 1.648, 14.661], [-2.107, 4.711, 14.347], [-5.174, 4.872, 15.081], [-10.493, 3.126, 16.847], [-0.219, 6.443, 16.531], [-3.358, -0.282, 16.569], [-7.022, -0.22, 16.575], [-10.48, -0.28, 16.761], [-0.195, 3.142, 16.567], [-3.432, 3.122, 16.503], [-6.893, 3.098, 16.67], [-8.646, -1.927, 18.634], [-12.128, -1.882, 18.685], [-1.904, 1.521, 18.638], [-5.107, 1.415, 18.4], [-8.702, 1.41, 18.63], [-12.185, 1.482, 18.748], [-1.826, 4.701, 18.58], [-5.142, 4.777, 18.399], [-6.814, -0.213, 20.039], [-10.477, -0.208, 20.13], [-0.053, 2.969, 20.671], [-3.673, 3.232, 20.44], [-6.72, 3.04, 19.91], [-10.412, 3.15, 20.485], [-0.381, 6.637, 20.362], [-3.586, -0.34, 20.161]]}, "structure_relaxed_in_r2scan": {"lattice_angstrom": [[0.0, 6.662, 0.0], [-13.463, -3.331, 0.0], [0.7, -2.638, 38.595]], "species": ["Hf", "Hf", "Hf", "Hf", "Hf", "Hf", "Hf", "Hf", "Si", "Si", "Si", "Si", "Si", "Si", "Si", "Si", "Hf", "Hf", "Hf", "Hf", "Hf", "Hf", "Hf", "Hf", "Si", "Si", "Si", "Si", "Si", "Si", "Si", "Si", "Si", "Si", "Si", "Si", "Si", "Si", "Si", "Si", "Si", "Si", "Si", "Si", "Si", "Si", "Si", "Si", "Si", "Si", "Si", "Si", "Si", "Si", "Si", "Si", "Si", "Si", "Si", "Si", "Si", "Si", "Si", "Si", "Si", "Si", "Si", "Si", "Si", "Si", "Si", "Si", "Si", "Si", "Si", "Si", "Si", "Si", "Si", "Si", "Si", "Si", "Si", "Si", "Si", "Si", "Si", "Si", "Si", "Si", "Si", "Si", "Si", "Si", "Si", "Si", "Si", "Si", "Si", "Si", "Si", "Si", "Si", "Si", "Si", "Si", "Si", "Si", "Si", "Si", "Si", "Si", "Si", "Si", "Si", "Si", "Si", "Si", "Si", "Si", "Si", "Si", "Hf", "Hf", "Si", "Si", "Hf", "Si", "Hf", "Hf", "Si", "Hf", "Hf", "Si", "Si", "Si", "Hf", "Hf", "Hf", "Hf", "Hf", "Hf", "Hf", "Hf", "Au", "Au", "Au", "Au", "Au", "Au", "Au", "Au", "Hf", "Hf", "Hf", "Hf", "Hf", "Hf", "Hf", "Hf", "Hf", "Hf", "Hf", "Hf", "Hf", "Hf", "Hf", "Hf", "Au", "Au", "Au", "Au", "Au", "Au", "Au", "Au"], "cartesian_positions_angstrom": [[-2.844, 0.704, -16.823], [-5.892, 3.91, -16.539], [-9.559, 1.801, -16.383], [-8.77, -1.857, -16.426], [-6.739, 0.594, -16.365], [-2.855, 3.861, -15.944], [-13.023, 0.668, -15.991], [-12.057, -2.844, -15.925], [-10.707, -0.536, -15.444], [-4.672, -0.649, -15.225], [-1.163, 5.958, -15.28], [-4.678, 1.878, -15.155], [-0.853, 1.794, -14.986], [-7.507, 2.698, -14.72], [-11.231, 1.728, -14.304], [-7.071, -1.437, -14.417], [-8.808, 0.424, -13.743], [-9.808, 3.864, -13.658], [-2.898, 0.459, -13.589], [-4.749, 4.006, -13.451], [-1.648, 3.562, -13.141], [-12.051, -0.51, -13.195], [-5.899, 0.662, -12.99], [-13.313, 3.218, -13.064], [-7.882, 2.144, -11.647], [-3.658, 2.258, -11.6], [-9.788, -1.145, -11.49], [-11.498, 2.074, -11.531], [-1.882, 5.611, -11.411], [-5.775, -1.243, -11.224], [-0.116, 2.108, -11.198], [-5.814, 3.098, -10.809], [-7.812, -0.091, -10.726], [-3.864, -0.01, -10.65], [-9.661, 3.274, -10.634], [-1.953, 3.368, -10.429], [-11.606, -0.076, -10.478], [-13.429, 3.22, -10.396], [-5.773, 3.283, -8.383], [-7.698, -0.005, -8.326], [-3.846, 0.043, -8.28], [-9.604, 3.33, -8.264], [-1.937, 3.357, -8.129], [-11.527, 0.01, -8.168], [-13.448, 3.331, -8.11], [-7.666, 4.434, -7.515], [-5.782, 1.106, -7.49], [-3.894, 4.466, -7.492], [-9.586, 1.116, -7.463], [-1.939, 1.109, -7.44], [-11.508, -2.224, -7.44], [0.011, 4.437, -7.416], [-7.693, 4.442, -5.104], [-3.846, 4.442, -5.104], [-5.77, 1.11, -5.104], [0.0, 4.442, -5.104], [-1.923, 1.11, -5.104], [-9.616, 1.11, -5.104], [-11.539, -2.221, -5.104], [-5.77, -1.11, -4.318], [-1.923, 5.552, -4.318], [-3.846, 2.221, -4.318], [-11.539, 2.221, -4.318], [0.0, 2.221, -4.318], [-7.693, 2.221, -4.318], [-9.616, -1.11, -4.318], [-5.77, -1.11, -1.963], [-1.923, 5.552, -1.963], [-3.846, 2.221, -1.963], [-11.539, 2.221, -1.963], [0.0, 2.221, -1.963], [-7.693, 2.221, -1.963], [-9.616, -1.11, -1.963], [-3.846, 0.0, -1.178], [0.0, 6.662, -1.178], [-1.923, 3.331, -1.178], [-9.616, 3.331, -1.178], [-11.539, 0.0, -1.178], [-5.77, 3.331, -1.178], [-7.693, 0.0, -1.178], [-3.846, 0.0, 1.178], [0.0, 6.662, 1.178], [-1.923, 3.331, 1.178], [-9.616, 3.331, 1.178], [-11.539, 0.0, 1.178], [-5.77, 3.331, 1.178], [-7.693, 0.0, 1.178], [-1.923, 1.11, 1.963], [-11.539, -2.221, 1.963], [0.0, 4.442, 1.963], [-7.693, 4.442, 1.963], [-9.616, 1.11, 1.963], [-3.846, 4.442, 1.963], [-5.77, 1.11, 1.963], [-1.923, 1.11, 4.318], [-11.539, -2.221, 4.318], [0.0, 4.442, 4.318], [-7.693, 4.442, 4.318], [-9.616, 1.11, 4.318], [-3.846, 4.442, 4.318], [-5.77, 1.11, 4.318], [0.0, 2.221, 5.104], [-9.616, -1.11, 5.104], [-11.539, 2.221, 5.104], [-5.77, -1.11, 5.104], [-7.693, 2.221, 5.104], [-1.923, 5.552, 5.104], [-3.846, 2.221, 5.104], [-3.846, 2.36, 7.409], [0.009, 2.385, 7.433], [-1.957, 5.617, 7.398], [-11.511, 2.208, 7.433], [-9.647, -1.059, 7.499], [-5.807, -1.039, 7.502], [-7.688, 2.224, 7.528], [-0.002, 0.057, 8.005], [-3.81, 0.119, 8.222], [-9.628, 3.347, 8.333], [-5.785, 3.384, 8.39], [-11.523, 0.057, 8.503], [-1.952, 3.514, 8.467], [-7.746, 0.012, 8.469], [-3.823, 2.232, 10.102], [-0.228, 2.01, 10.114], [-13.433, 2.684, 10.239], [-10.94, 3.196, 10.442], [-4.886, -1.207, 10.339], [-2.32, 0.111, 10.607], [-9.052, -1.61, 10.611], [-8.636, 1.567, 10.78], [-6.599, 3.492, 11.068], [-11.755, 0.849, 11.165], [-1.853, 4.331, 11.264], [-5.808, 1.09, 11.515], [-11.59, -1.664, 11.952], [-2.059, 1.886, 12.246], [-4.404, 3.404, 12.824], [-6.843, -1.073, 12.849], [-0.146, 6.559, 12.871], [-3.748, -0.101, 12.964], [-10.097, 3.082, 13.026], [-9.769, -0.121, 13.22], [-7.208, 2.274, 13.466], [-13.382, -0.218, 13.362], [-8.681, -2.043, 15.078], [-11.718, -1.961, 14.911], [-2.016, 1.523, 14.806], [-5.123, 1.473, 15.123], [-8.955, 1.533, 15.379], [-11.916, 1.715, 14.718], [-2.115, 4.627, 14.338], [-5.287, 4.808, 15.136], [-10.457, 3.147, 16.883], [-0.249, 6.45, 16.476], [-3.436, -0.258, 16.548], [-7.071, -0.199, 16.65], [-10.449, -0.258, 16.796], [-0.23, 3.18, 16.555], [-3.472, 3.184, 16.582], [-6.994, 3.146, 16.754], [-8.678, -1.882, 18.778], [-12.202, -1.892, 18.681], [-1.824, 1.503, 18.594], [-5.188, 1.43, 18.408], [-8.769, 1.434, 18.762], [-12.211, 1.498, 18.752], [-1.845, 4.795, 18.59], [-5.156, 4.832, 18.547], [-6.81, -0.154, 20.121], [-10.591, -0.221, 20.199], [-0.118, 3.036, 20.648], [-3.647, 2.945, 20.247], [-6.758, 3.057, 19.965], [-10.569, 3.168, 20.492], [-0.328, 6.633, 20.59], [-3.555, -0.051, 20.143]]}}], "notes_on_the_results": {"notes": ["in its cell the two crystals have mixed, so the interface isn't abrupt: the barrier there is that of the mixed layer found, and not of the contact's own crystal and face, and the interface energy includes the heat of that reaction, as far as this thin cell and short search let it go", "the search could add or remove atoms at the chemical potentials given, as if from a reservoir, and the interface energy includes what that gained; had the two crystals been their only source, with pure elements left over, the same cells would give 0.13 J/m², or less if those elements reacted in turn"]}, "run_times": ["structure search with the learned potential PET-MAD, 3 runs (137 to 176 atoms): 624 to 1,030 s each on 16 vCPUs (AMD EPYC, Intel Xeon).", "r²SCAN relaxation in our DFT code (176 atoms): 724 s on 16 vCPUs (AMD EPYC).", "r²SCAN single point in our DFT code (176 atoms): 1,278 s on 16 vCPUs (AMD EPYC)."]}